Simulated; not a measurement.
{"formula": "Mg3Al13", "space_group": "Amm2", "property": "plasma frequency and Fermi velocity", "method": {"name": "r²SCAN", "program": "The DFT code and BoltzTraP2 26.3.1", "known_error": "In our tests on 28 metals, its plasma frequencies missed the measured ones by 13% in the median and were mostly too high, most of all in the magnets Fe and FeSn, at 1.7 and 2.6 times the measured."}, "notes": ["The sums over the Fermi surface are at 300 K, without spin–orbit coupling. The plasma frequency is Drude's, unscreened. All electrons are taken to have one mean free path λ, which isn't calculated. Correlations that make electrons heavier are left out."], "caution": "Some of these results are doubtful; see the notes after them.", "structure": {"cell": {"a": 8.19, "b": 8.147, "c": 8.146}, "sites": [["Mg", "2a", 0, 0, 0], ["Mg", "4c", 0.253, 0, 0.2545], ["Al", "2a", 0, 0, 0.5057], ["Al", "2b", 0.5, 0, -0.0012], ["Al", "2b", 0.5, 0, 0.5082], ["Al", "4c", 0.2521, 0, 0.7517], ["Al", "4d", 0, 0.2464, 0.7518], ["Al", "4e", 0.5, 0.2454, 0.7542], ["Al", "8f", 0.2526, 0.2483, 0.5033]], "relaxed_in": "r²SCAN", "starting_structure": "a calculated one from the Alexandria database"}, "values": {"plasma_frequency_eV": 8.59, "rms_fermi_velocity_1e5_m_per_s": 11.5, "resistivity_times_mean_free_path_1e-16_ohm_m2": 8.24, "lowest_plasma_frequency_eV": 8.48, "highest_plasma_frequency_eV": 8.65, "resistivity_times_mean_free_path_along_best_axis_1e-16_ohm_m2": 8.1, "resistivity_times_mean_free_path_along_worst_axis_1e-16_ohm_m2": 8.41}, "ground_state": {"method": "r²SCAN", "program": "dft", "energy_above_hull_meV_per_atom": 31, "magnetic_order": "none"}, "notes_on_the_results": {"notes": ["The plasma frequency is 8.65 eV along b, 8.64 along a and 8.48 along c, with a root mean square of 8.59. On their own k-mesh, these sums have 0.36 states per eV and atom at the Fermi level.", "The resistivity times λ is 8.10 × 10⁻¹⁶ Ω m² along b, 8.21 along a and 8.41 along c, with a harmonic mean of 8.24.", "These figures aren't quite converged: between the two densest k-meshes that were used, the lowest, the middle and the highest plasma frequency differ by 0.32, 0.35 and 0.37 eV, and their root mean square by 4%.", "A check of the slopes at some points suggests that the interpolation makes the plasma frequency about 6% too low."]}, "run_times": {"this_property": ["r²SCAN single point with band energies, 24 runs (16 atoms, 192 k-points): from 9 s (bands at 55 k-points) to 65 s (bands at 1,634 k-points) on 16 vCPUs (AMD EPYC), summing to 15 min.", "BoltzTraP2, band interpolation and Boltzmann transport, 5 runs (16 atoms, 12 bands): from 12 s (55 irreducible k-points) to 55 s (2,304 irreducible k-points) on 4 vCPUs (AMD EPYC), summing to 2.1 min.", "BoltzTraP2, band interpolation and Boltzmann transport, 2 runs (16 atoms, 12 bands): 2.5 min (6,268 irreducible k-points) and 12 min (13,065 irreducible k-points) on 32 vCPUs (Intel Xeon).", "Together these used 12 vCPU-hours."]}}